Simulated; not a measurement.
{"formula": "Cr4RuIr3", "space_group": "I4/mmm", "property": "orbital make-up of the electronic states", "method": {"name": "r²SCAN, with Löwdin's projections of the states", "program": "our DFT code", "known_error": "In our tests on 61 crystals, our DFT code and VASP agreed within 0.05 eV on a centre and 1 point on a share nine times in ten, but another choice of orbitals often changes a share by 10 to 60% of itself, and typically moves a centre by 0.1 eV, or by 0.3 for an early metal's d and 0.7 for a metal's p."}, "notes": ["Our DFT code projects the states on free atoms' orbitals, made orthogonal by Löwdin's method, and our own script averages over energy, so counts and shares are approximate.", "A shell's centre is the mean energy of the middle 80% of its filled states, over all its element's atoms, and its marks are the means around their 10% and 90% points. Its count includes its share of the bonds, so a formally empty shell has one too.", "Energies are from the Fermi level, and states are counted down to −12 eV, or −17 for Cr 3d. A shell may have gaps between its marks, so its centre is a mean and needn't be a level. Weight in a distant band can pull a mark far out, and the centre too.", "Densities of states are of both spins, and are converged to about 5%, except beside narrow peaks and in dips. Those at the Fermi level are averaged over about 0.1 eV, so beside a steep edge they take in its tail.", "The rest of the states lies in shells that aren't named, such as most elements' outer s, or in no orbital, as between the atoms. Most metals' empty p shells aren't projected on, so their neighbours' counts and shares take in part of that weight.", "These states are calculated without spin–orbit coupling, which would split Ir 5d.", "The remaining notes are on the crystal's structure and ground state.", "r²SCAN puts the magnetic metals Cr, Fe and Co too low in energy beside many of their compounds, so one that has been made can seem unstable, most of all where that element is among its competing phases.", "r²SCAN can give a metal moments that are too large, or that the real one lacks, and can choose the wrong order.", "r²SCAN's large moments on Cr made several metals' volumes over 5% too large in our tests."], "values": {"filled_shells": {"Cr 3d": {"electrons_per_atom": 5.0, "centre_eV": -2.04, "lower_mark_eV": -4.8, "upper_mark_eV": -0.4}, "Ru 4d": {"electrons_per_atom": 7.3, "centre_eV": -2.62, "lower_mark_eV": -5.0, "upper_mark_eV": -0.6}, "Ir 5d": {"electrons_per_atom": 7.9, "centre_eV": -3.29, "lower_mark_eV": -5.3, "upper_mark_eV": -0.8}}, "states_at_the_fermi_level_per_eV_per_atom": 1.23, "mean_states_per_eV_per_atom_in_ranges_from_the_fermi_level": {"−1.5 to 0 eV": 1.4, "−0.3 to 0 eV": 1.06, "0 to 0.3 eV": 1.11, "0 to 1.5 eV": 0.61}, "shares_at_the_fermi_level_percent": {"Cr 3d": 46, "Ir 5d": 25, "Ru 4d": 11, "the rest": 18}, "states_at_the_fermi_level_per_eV_per_atom_of_its_element": {"Cr 3d": 1.14, "Ru 4d": 1.13, "Ir 5d": 0.81}}, "structure": {"cell": {"a": 3.827, "c": 14.81}, "sites": [["Cr", "8g", 0, 0.5, 0.1249], ["Ru", "2a", 0, 0, 0], ["Ir", "2b", 0, 0, 0.5], ["Ir", "4e", 0, 0, 0.2497]], "relaxed_in": "r²SCAN", "starting_structure": "a calculated one from the Alexandria database"}, "ground_state": {"method": "r²SCAN", "program": "our DFT code", "energy_above_hull_meV_per_atom": 53, "magnetic_order": "antiferromagnetic"}, "notes_on_the_results": {"notes": ["Within 1.5 eV of the Fermi level the density of states, per eV and atom and averaged over about 0.1 eV, is highest (2.01) at −0.60 eV. It stays above half of that from −2.78 to +0.23 eV, which reaches beyond those 1.5 eV. Within 1.5 eV of the Fermi level it is lowest (0.36) at +0.95 eV."]}, "run_times": {"this_property": ["Our DFT code, r²SCAN single point with density of states (16 atoms, 243 k-points, 1,445-point k-mesh for the density of states, spin-polarised): 27 s on 16 vCPUs (AMD EPYC)."]}}